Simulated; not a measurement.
{"formula": "La3ZnO6", "space_group": "Cmc2_1", "property": "band gap", "method": {"name": "HSE06, without phonons or spin–orbit coupling", "program": "dft", "known_error": "We have no test on such magnets, and in our tests on 44 magnetic insulators of 3d metals HSE06 missed the measured gap by 0.7 eV on average."}, "notes": ["The least direct gap is taken within one spin.", "HSE06's band edges were sought on its k-mesh, at points where the ground state's bands lie at or near their edges, and where its own levels pointed to a narrower gap. So a place that symmetry doesn't fix is usually taken from those bands, and is only rough.", "Coordinates of k are in the reciprocal axes of the conventional cell.", "The remaining notes are on the crystal's structure and ground state.", "Without a U, r²SCAN can turn an insulating oxide or halide with moments into a metal.", "r²SCAN can give a metal moments that are too large, or that the real one lacks, and can choose the wrong order."], "structure": {"cell": {"a": 9.515, "b": 11.753, "c": 5.7}, "sites": [["La", "4a", 0, 0.106, 0], ["La", "8b", 0.1978, 0.389, 0.0403], ["Zn", "4a", 0, 0.3054, 0.5737], ["O", "4a", 0, 0.2892, 0.2422], ["O", "4a", 0, 0.4629, 0.7069], ["O", "8b", 0.1551, 0.2393, 0.7533], ["O", "8b", 0.1574, 0.0118, 0.2729]], "relaxed_in": "r²SCAN", "starting_structure": "a calculated one from the Alexandria database"}, "values": {"band_gap_eV": 0.72, "gap_type": "indirect", "valence_top_at": "zone-boundary point k = (0, 1, 0)", "conduction_bottom_at": "near k = (0, 0, 0.33)", "least_direct_gap_eV": 0.86, "least_direct_gap_at": "near k = (0.63, 0, 0)", "sizes_of_the_largest_moments_within_atomic_spheres_μB": {"O": 0.58}}, "ground_state": {"method": "r²SCAN", "program": "dft", "energy_above_hull_meV_per_atom": 89, "band_gap_eV": 0.0, "magnetic_order": "ferromagnetic"}, "notes_on_the_results": {"notes": ["Both edges belong to the minority spin.", "The structure was relaxed as a metal's, since r²SCAN leaves it no gap."]}, "run_times": {"this_property": ["HSE06 single point with band energies, 2 runs (20 atoms, 54 k-points, spin-polarised): 2.3 min (bands at 6 k-points) and 3.4 min (bands at 12 k-points) on 16 vCPUs (AMD EPYC)."]}}